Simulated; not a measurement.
{"material": "amorphous Si₉Se₉₁", "family": "selector and phase-change alloys", "design": {"base": "Se", "second": "Si", "second_percent": 9, "third": null, "third_percent": 0, "fourth": null, "fourth_percent": 0}, "nominal_atomic_percent": {"Se": 91.0, "Si": 9.0}, "method": "One cell of this glass, which learned potentials quenched from the melt and DFT then relaxed. One cell's values scatter about the glass's. The melts were cooled under a load, which was chosen to bring six trial glasses near their measured densities. So fast a quench leaves more disorder than a real glass has, and the composition may really crystallise or unmix. VASP then calculated the cells in r²SCAN+rVV10 at one k-point, without spin. A cell counts as relaxed if no force is over 0.15 eV/Å. A learned potential proposes how the ions follow a strain or a field, and directions in which it slides are pinned. That can leave one cell's modulus a fifth too high. The moduli are Voigt's averages, an upper bound. Neighbours are counted within 0.4 Å of the sum of their covalent radii but not across four-membered rings, and their means are over the atoms. The mean bond length averages each kind of bond's median. The formation energy is from the elements' crystals and molecules, whose runs had their own cutoff and k-meshes, with no correction. The electrons' responses are plain r²SCAN's. The spectrum is of independent electrons on a finer mesh, with the empty bands raised by HSE06's shift. Tauc's line is fitted where α is 100,000 to 400,000 per cm. The index is at 1550 nm, from that spectrum alone. The index leaves out the defects' absorption, below the Tauc gap or under 0.25 eV in r²SCAN. A nearly gapless cell's index can be a fifth from the others'.", "check_against_measurements": {"summary": "Against measurements on chalcogenide films and glasses, this method's mean error, and its root-mean-square error in a change, were: density 3% low and 4% (32 cases, and 1 with no value); Young's modulus 14% low and 20% (32 cases); index 7% high and 11% (18 cases); dielectric constant κ 4% high and 24% (8 cases, and 2 with no value); Tauc gap 22% low and 29% (27 cases). Over amorphous materials of all sorts, they were 1% high and 2% for 50 bond lengths, and 1% high and 13% for 53 coordination numbers. Between like materials the Tauc gap did no better than predicting no change. There were too few cases to judge dielectric constant κ. No formation energy or thermal conductivity was compared.", "properties": {"density": {"bar": "met", "least_change_taken_as_resolved": "10%"}, "Young's modulus": {"bar": "missed, with an error in a change of 20%, against a bar of 13% and 44% for predicting no change", "least_change_taken_as_resolved": "22%"}, "refractive index": {"bar": "missed, with an error in a change of 11%, against a bar of 3.5% and 22% for predicting no change", "least_change_taken_as_resolved": "13%"}, "mean bond length": {"bar": "missed, with an error in a change of 2.7% among films, against a bar of 2% and 22% for predicting no change", "least_change_taken_as_resolved": "4%"}, "mean coordination number": {"bar": "missed, with an error in a change of 13% (15% among films), against a bar of 10% and 69% for predicting no change", "least_change_taken_as_resolved": "17%"}}, "failed": {"Tauc gap, between like materials": "an error in a change of 29%, against a bar of 9% and 24% for predicting no change"}}, "atoms_in_the_cell": {"Se": 91, "Si": 9}, "density_g_per_cm3": 4.01, "youngs_modulus_gpa": 13.497, "mean_coordination": 2.18, "mean_bond_length_angstrom": 2.339, "formation_energy_ev_per_atom": -0.047, "static_dielectric_constant": 7.442, "refractive_index": 2.5, "tauc_gap_ev": 1.539, "bulk_modulus_gpa": 11.121, "shear_modulus_gpa": 5.2, "electronic_dielectric_constant": 6.292, "hse06_gap_between_levels_at_gamma_ev": 1.921, "failures": [], "structure_from_the_learned_potential": {"cubic_cell_side_angstrom": 14.611, "positions_angstrom": {"Se": [[5.802, 4.527, 8.528], [7.973, 9.38, 11.847], [4.32, 13.848, 13.141], [4.779, 10.804, 5.227], [0.675, 7.225, 6.394], [9.522, 3.587, 7.437], [0.752, 13.88, 11.416], [4.375, 13.01, 4.398], [12.999, 13.535, 0.23], [10.518, 7.715, 13.768], [3.835, 4.579, 9.77], [5.851, 7.704, 6.821], [9.809, 12.275, 6.715], [3.844, 12.182, 0.157], [0.652, 6.507, 10.666], [8.836, 6.119, 2.088], [0.523, 11.65, 2.962], [3.91, 8.136, 14.547], [1.538, 0.405, 4.262], [6.774, 1.137, 2.333], [11.139, 4.208, 8.945], [0.423, 2.099, 5.35], [6.55, 2.36, 0.268], [4.765, 1.638, 3.368], [6.759, 0.508, 7.011], [6.561, 6.552, 4.884], [7.253, 12.931, 14.055], [1.408, 0.34, 0.261], [1.732, 10.127, 11.486], [14.437, 6.254, 1.219], [12.278, 6.727, 2.244], [0.885, 12.395, 8.084], [13.928, 12.817, 6.344], [9.821, 0.852, 0.966], [1.545, 12.477, 0.177], [12.335, 8.836, 3.095], [10.362, 1.38, 7.009], [4.493, 3.473, 11.761], [9.005, 9.158, 4.873], [11.095, 11.538, 11.442], [0.515, 2.728, 9.955], [13.226, 5.609, 11.482], [5.216, 3.01, 5.252], [7.616, 5.422, 13.227], [12.733, 2.211, 2.291], [12.695, 1.929, 12.362], [9.408, 3.979, 3.089], [5.763, 4.426, 1.03], [13.164, 4.435, 7.644], [8.853, 5.618, 11.204], [11.779, 13.288, 3.492], [12.56, 14.389, 9.334], [3.419, 4.476, 1.27], [3.678, 0.892, 0.096], [11.977, 7.649, 6.365], [5.482, 7.917, 1.718], [7.674, 1.968, 10.367], [8.129, 13.284, 11.943], [2.136, 8.902, 6.934], [3.106, 9.284, 4.73], [1.79, 5.139, 6.778], [6.91, 13.327, 8.528], [8.022, 10.775, 2.084], [6.875, 6.615, 8.627], [4.104, 10.089, 11.144], [7.649, 14.327, 5.033], [11.114, 4.257, 14.368], [2.165, 9.19, 1.092], [12.452, 5.443, 5.684], [5.406, 1.526, 10.848], [3.069, 14.183, 5.941], [1.308, 7.482, 2.5], [13.963, 10.929, 4.989], [4.335, 10.664, 8.895], [9.714, 1.071, 4.859], [4.693, 5.19, 4.533], [4.581, 12.993, 8.935], [7.506, 8.702, 0.915], [1.512, 4.124, 4.689], [8.039, 10.092, 9.566], [9.192, 11.866, 0.444], [12.117, 10.248, 1.132], [13.283, 10.847, 10.775], [11.362, 10.834, 7.77], [9.632, 7.518, 6.427], [11.059, 8.086, 10.039], [0.819, 3.415, 13.786], [8.032, 10.785, 6.257], [8.898, 0.913, 12.053], [1.267, 8.033, 12.399], [2.42, 5.229, 13.883]], "Si": [[14.104, 12.787, 9.851], [13.953, 0.921, 10.736], [9.559, 7.723, 11.691], [10.681, 2.91, 1.539], [13.086, 12.092, 2.034], [10.323, 10.233, 9.711], [9.47, 5.834, 14.523], [11.842, 0.177, 1.78], [14.211, 3.577, 11.877]]}}, "structure_relaxed_by_dft": {"cubic_cell_side_angstrom": 14.55, "positions_angstrom": {"Se": [[5.876, 4.769, 8.459], [7.91, 9.416, 11.864], [4.267, 13.747, 12.949], [4.719, 10.881, 5.079], [0.733, 7.147, 6.423], [9.728, 3.176, 7.397], [0.762, 13.724, 11.431], [4.153, 12.897, 4.029], [12.959, 13.422, 0.311], [10.35, 7.727, 13.763], [3.89, 4.749, 9.677], [5.734, 7.939, 6.803], [9.696, 12.219, 6.855], [3.88, 12.107, 0.083], [0.396, 6.595, 10.351], [8.796, 6.106, 2.099], [0.437, 11.49, 3.112], [3.813, 8.095, 14.479], [1.307, 0.515, 3.946], [6.679, 0.972, 2.356], [11.257, 3.789, 8.972], [0.414, 2.223, 5.167], [6.591, 2.256, 0.282], [4.924, 1.794, 3.623], [6.208, 0.239, 6.712], [6.572, 6.929, 4.846], [7.194, 12.993, 13.87], [1.414, 0.349, 0.16], [1.848, 9.97, 11.564], [14.425, 6.148, 1.271], [12.237, 6.593, 2.276], [0.916, 12.358, 8.027], [13.882, 12.825, 6.33], [9.782, 0.794, 0.859], [1.595, 12.44, 0.273], [12.256, 8.677, 3.19], [10.701, 1.163, 6.476], [4.491, 3.607, 11.675], [9.12, 9.209, 4.711], [11.21, 11.436, 11.563], [0.611, 2.662, 9.956], [13.162, 5.542, 11.443], [5.687, 3.312, 5.266], [7.478, 5.356, 13.151], [12.605, 2.239, 2.289], [12.727, 1.889, 12.379], [9.16, 3.872, 2.918], [5.782, 4.28, 1.088], [13.253, 4.331, 7.657], [8.742, 5.598, 11.153], [11.686, 13.281, 3.57], [12.544, 14.309, 9.325], [3.43, 4.253, 1.345], [3.657, 0.916, 14.461], [12.015, 7.546, 6.392], [5.4, 7.849, 1.675], [7.639, 2.112, 10.271], [8.325, 13.411, 11.88], [2.147, 8.87, 6.905], [3.136, 9.203, 4.711], [1.985, 5.125, 6.802], [6.583, 13.618, 8.724], [7.657, 10.964, 2.121], [6.874, 6.894, 8.585], [4.22, 9.788, 11.209], [7.702, 13.903, 5.124], [10.982, 4.236, 14.196], [2.06, 9.135, 1.131], [12.488, 5.315, 5.72], [5.363, 1.667, 10.716], [2.786, 14.039, 5.569], [1.342, 7.386, 2.554], [13.762, 10.85, 5.084], [4.431, 10.418, 8.979], [9.234, 1.111, 4.687], [4.918, 5.366, 4.371], [4.424, 12.786, 9.076], [7.384, 8.818, 0.987], [1.881, 4.105, 4.717], [8.052, 10.292, 9.656], [9.018, 11.972, 0.58], [11.924, 10.177, 1.305], [13.309, 10.703, 10.737], [11.361, 10.847, 7.846], [9.682, 7.362, 6.038], [10.943, 8.042, 10.013], [0.827, 3.401, 13.793], [8.059, 10.608, 6.274], [8.853, 1.177, 12.038], [1.146, 7.887, 12.273], [2.418, 5.218, 13.997]], "Si": [[14.077, 12.679, 9.816], [13.954, 0.865, 10.743], [9.436, 7.705, 11.666], [10.579, 2.877, 1.419], [12.97, 12.009, 2.144], [10.336, 10.246, 9.79], [9.332, 5.798, 14.44], [11.773, 0.169, 1.798], [14.223, 3.54, 11.854]]}}, "run_times": ["melt and quench on a learned NEP in LAMMPS, and an anneal on PET-MAD-S 1.6, 6 runs (100 atoms): 1,095 to 1,357 s each on 4 vCPUs (AMD EPYC).", "r²SCAN+rVV10 relaxation in VASP, 6 runs (100 atoms): 757 to 3,310 s each on 16 vCPUs (AMD EPYC).", "r²SCAN response to a field in VASP, 2 runs (100 atoms): 1,314 to 2,876 s each on 16 vCPUs (AMD EPYC, Intel Xeon).", "r²SCAN+rVV10 force constants in VASP, 2 runs (100 atoms): 434 to 540 s each on 16 vCPUs (AMD EPYC).", "r²SCAN+rVV10 elastic constants in VASP, 6 runs (100 atoms): 632 to 1,214 s each on 16 vCPUs (AMD EPYC, Intel Xeon).", "HSE06 levels in VASP, 4 runs (100 atoms): 175 to 307 s each on 16 vCPUs (AMD EPYC, Intel Xeon).", "r²SCAN optical spectrum in VASP, 4 runs (100 atoms): 441 to 855 s each on 16 vCPUs (AMD EPYC).", "r²SCAN response to a field in VASP, with no result, 2 runs: 69 to 8,486 s each on 16 vCPUs (AMD EPYC)."]}